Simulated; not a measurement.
{"formula": "RbGaS2", "space_group": "C2/c", "property": "large polarons", "method": {"name": "r²SCAN+rVV10, by Fröhlich's model and Feynman's solution of it, from the band masses, the Born charges and the vibrations at Γ, with the response to a field in r²SCAN", "program": "dft", "known_error": "In our tests on six simple semiconductors and halides, the electrons' coupling lay within 20% of the value that follows from measurements in five (listed by Devreese, arXiv:cond-mat/0004497) and was half of it in CuCl (whose measured phonon we took from memory), and holes, edges of d or f bands and compounds of Pb, Bi or Po weren't tested."}, "notes": ["Masses are in electron masses, at the polar phonons' energy from each band edge, and α is the Fröhlich coupling. The model leaves out short-range forces, which can trap a carrier whatever its α.", "The remaining notes are on the crystal's structure and ground state.", "The gap in r²SCAN+rVV10 is typically 20 to 30% too narrow, by our tests."], "caution": "Some of these results are doubtful; see the notes after them.", "values": {"electron_frohlich_coupling": 1.73, "electron_polaron_binding_meV": 43, "electron_polaron_mass_m_e": 0.43, "hole_frohlich_coupling": 4.13, "hole_polaron_binding_meV": 108, "hole_polaron_mass_m_e": null, "mean_longitudinal_polar_phonon_meV": 24}, "structure": {"cell": {"a": 10.458, "b": 10.457, "c": 15.39, "beta": 99.79}, "sites": [["Rb", "8f", 0.0366, 0.1872, 0.394], ["Rb", "8f", 0.2142, 0.4381, 0.106], ["Ga", "8f", 0.1029, 0.1891, 0.6673], ["Ga", "8f", 0.1441, 0.436, 0.833], ["S", "4e", 0, 0.4325, 0.25], ["S", "4e", 0, 0.9425, 0.25], ["S", "8f", 0.0433, 0.3126, 0.9248], ["S", "8f", 0.2072, 0.0628, 0.5785], ["S", "8f", 0.2449, 0.1876, 0.2496]], "relaxed_in": "r²SCAN+rVV10", "starting_structure": "a measured one from the Crystallography Open Database"}, "ground_state": {"method": "r²SCAN+rVV10", "program": "dft", "energy_above_hull_meV_per_atom": 0, "magnetic_order": "none"}, "notes_on_the_results": {"notes": ["ε∞ is 4.02 and ε₀ is 8.06, and 1/ε∞ − 1/ε₀, as a mean over directions, is 0.123. The longitudinal polar modes that screen most lie between 8 and 49 meV. One mean stands for them only roughly.", "Electrons, at Γ: the conductivity mass is 0.31, and α uses ⟨√m⟩² = 0.31. Summed over the polar modes, α is 1.73, and with a mean phonon of 24 meV the length √(ħ/2mω) is 22.3 Å. The polaron is bound by 43.0 meV, and its mass is 0.43.", "Holes, at Γ: the conductivity mass is 1.4, and α uses ⟨√m⟩² = 1.9, over 2 bands. Summed over the polar modes, α is 4.13, and with a mean phonon of 25 meV the length √(ħ/2mω) is 9.0 Å. The polaron is bound by 108 meV, and its mass is 8.1. With the band's anisotropy, the coupling is taken to add to the polaron's mass as α = 5.70 would in a round band. The bands' mixing, which is left out, would make the polaron heavier. By direction and band, the masses run from about 0.81 to 21 or more, so one mass stands for them only roughly. The polaron's mass counts as no value, since at so strong a coupling it rises steeply with any error in α, and the carrier may trap itself.", "The remaining notes are on the crystal's structure and ground state.", "Learned potentials relaxed some other structures of this formula and put them higher, and DFT didn't calculate them, so one may still be lower."]}, "run_times": {"this_property": ["r²SCAN+rVV10 finite-difference Γ-point phonons with their ground state (32 atoms, 16 k-points): 12 min on 16 vCPUs (Intel Xeon).", "r²SCAN DFPT permittivity and Born charges with their ground state (32 atoms, 16 k-points, further k-points of its own for the field's response): 64 s on 16 vCPUs (Intel Xeon).", "r²SCAN+rVV10 single point with band energies, 3 runs (32 atoms, 16 k-points): from 20 s (bands at 16 k-points) to 54 s (bands at 105 k-points) on 16 vCPUs (Intel Xeon), summing to 1.9 min.", "Together these used 4.1 vCPU-hours."]}}